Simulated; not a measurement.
{"formula": "LaRuSn3", "space_group": "I4mm", "property": "electric field gradients and quadrupole couplings", "method": {"name": "r²SCAN", "program": "dft", "known_error": "In our tests on 74 crystals, 83 quadrupole couplings of various elements lay typically 10% from the measured ones, and within 25% four times in five, though small ones can be far off."}, "notes": ["The gradients are for atoms at rest. Vzz is the tensor's principal value of largest size. A coupling is the size of eQVzz/h, for the isotope's tabulated quadrupole moment Q (Stone, IAEA, INDC(NDS)-0833, 2021). A site's number counts its element's sites in the structure's order.", "Spin–orbit coupling is left out, which can move the gradients at and beside Sn. In our tests it moved some heavy elements' by next to nothing, and Bi's in Bi₂Se₃ by over half."], "caution": "Some of these results are doubtful; see the notes after them.", "values": {"sites": {"La": {"Vzz_1e21_V_per_m2": 0.43, "asymmetry": 0.0, "Vzz_axis": "along c (towards a neighbouring Ru)", "isotope": "139La", "quadrupole_coupling_size_MHz": 2.15, "highest_NQR_line_MHz": 0.46}, "Ru": {"Vzz_1e21_V_per_m2": -1.14, "asymmetry": 0.0, "isotope": "101Ru", "quadrupole_coupling_size_MHz": 12.7, "highest_NQR_line_MHz": 3.81}, "Sn1": {"Vzz_1e21_V_per_m2": -14.5, "asymmetry": 0.0}, "Sn2": {"Vzz_1e21_V_per_m2": 27.8, "asymmetry": 0.58}}}, "structure": {"cell": {"a": 4.769, "c": 11.064}, "sites": [["La", "2a", 0, 0, 0], ["Ru", "2a", 0, 0, 0.3325], ["Sn", "2a", 0, 0, 0.5596], ["Sn", "4b", 0, 0.5, 0.2405]], "relaxed_in": "r²SCAN", "starting_structure": "a calculated one from the Alexandria database"}, "ground_state": {"method": "r²SCAN", "program": "dft", "energy_above_hull_meV_per_atom": 42, "magnetic_order": "none"}, "notes_on_the_results": {"notes": ["At La, a coarser mesh of k-points changes the gradient by 9%.", "At Ru, Sn1 and Sn2, a coarser mesh of k-points may change the gradient by up to a quarter, or by 0.04 × 10²¹ V/m² where it is small.", "The remaining notes are on the crystal's structure and ground state.", "The crystal lies 42 meV per atom above another structure of this formula, a measured one (COD 1523524) in space group Pm-3n."]}, "run_times": {"this_property": ["r²SCAN single point with electric field gradients, 2 runs (5 atoms): 18 s (1,600 k-points) and 31 s (3,200 k-points) on 4 vCPUs (AMD EPYC)."]}}